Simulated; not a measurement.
{"formula": "Zr2ON2", "space_group": "P1", "property": "point defect", "of": {"defect": "Si on N's site", "site": ["N", "1a", 0.4851, 0.7976, 0.5154]}, "method": {"name": "r²SCAN supercell at one k-point, searched from several starting structures in PBEsol, corrected for its size, and set against HSE06's band edges", "program": "VASP 6.6.1, with our DFT code for the band edges and the permittivity, and pydefect 0.10.1 for the correction", "known_error": "Twenty-four acceptors' levels were 0.26 eV from measured ones on average, and mostly too deep; formation energies were 0.5 eV off for Schottky and Frenkel pairs, nearly all in halides, and a like calculation of neutral oxygen vacancies was 0.8 eV off."}, "notes": ["Charges from +3 to −1 were calculated, in a supercell of 80 atoms whose images lie 10.1 Å apart. There, at one mean-value k-point, away from Γ, VASP relaxed 18 defect structures with PBEsol, and then, with r²SCAN, the best at each charge that the defect held. A relaxation stops, often at its first step in the second functional, once it is predicted to gain under 4 meV more in the first or 8 meV in the second, and that gain is counted. One that runs out of steps may have up to 50 meV left. The size correction (after Kumagai and Oba) uses a static permittivity of 26 to 30 by axis. Of three sites it is on the one that is lowest at a charge of −1, by 0.25 and 0.65 eV in PBEsol. Its other charges were started only there, and on another site its levels may differ. Of the 16 sites that N has, only three were calculated.", "No charge more positive than +3 was calculated, though it may reach one, so a level may be missing, and the formation energy too high. Only the nearest neighbours are listed, so longer bonds may be left out. HSE06 often makes so wide a gap too narrow, by a few tenths of an eV or, in the widest, by over 2 eV, so levels may lie further from one edge or both than is given, and one just inside the true gap may be missed. The edges' error also passes into the formation energies of charged states, and of those with a shallow or localised carrier.", "The remaining notes are on the crystal's structure and ground state.", "The gap in r²SCAN is typically 20 to 30% too narrow, by our tests."], "caution": "Some of these results are doubtful; see the notes after them.", "structure": {"cell": {"a": 8.784, "b": 8.788, "c": 8.79, "alpha": 109.63, "beta": 109.41, "gamma": 109.35}, "sites": [["Zr", "1a", 0, 0, 0], ["Zr", "1a", 0.0012, 0.4944, 0.5106], ["Zr", "1a", 0.0302, 0.2719, 0.8198], ["Zr", "1a", 0.21, 0.2385, 0.5383], ["Zr", "1a", 0.2387, 0.0142, 0.7858], ["Zr", "1a", 0.2442, 0.5279, 0.2992], ["Zr", "1a", 0.2882, 0.8159, 0.0389], ["Zr", "1a", 0.4627, 0.7696, 0.749], ["Zr", "1a", 0.4892, 0.0564, 0.5672], ["Zr", "1a", 0.5119, 0.5708, 0.0764], ["Zr", "1a", 0.529, 0.2729, 0.3287], ["Zr", "1a", 0.7157, 0.7443, 0.5426], ["Zr", "1a", 0.7391, 0.5291, 0.7797], ["Zr", "1a", 0.7413, 0.0186, 0.2923], ["Zr", "1a", 0.7876, 0.3154, 0.0439], ["Zr", "1a", 0.9616, 0.7697, 0.2564], ["O", "1a", 0.0242, 0.7512, 0.0315], ["O", "1a", 0.2342, 0.5567, 0.0456], ["O", "1a", 0.2908, 0.3005, 0.824], ["O", "1a", 0.4725, 0.4809, 0.2714], ["O", "1a", 0.5227, 0.0641, 0.8366], ["O", "1a", 0.7342, 0.2477, 0.2363], ["O", "1a", 0.7813, 0.2852, 0.7797], ["O", "1a", 0.9894, 0.0372, 0.2551], ["N", "1a", 0.0071, 0.2542, 0.0601], ["N", "1a", 0.0186, 0.5684, 0.2999], ["N", "1a", 0.2052, 0.7559, 0.7557], ["N", "1a", 0.2159, 0.9833, 0.5178], ["N", "1a", 0.2618, 0.49, 0.5256], ["N", "1a", 0.2816, 0.0721, 0.0606], ["N", "1a", 0.4769, 0.3012, 0.5524], ["N", "1a", 0.4851, 0.7976, 0.5154], ["N", "1a", 0.5129, 0.0191, 0.324], ["N", "1a", 0.5205, 0.7866, 0.0185], ["N", "1a", 0.7003, 0.5104, 0.012], ["N", "1a", 0.72, 0.7672, 0.8053], ["N", "1a", 0.7611, 0.7989, 0.3323], ["N", "1a", 0.7878, 0.5335, 0.556], ["N", "1a", 0.974, 0.2637, 0.5613], ["N", "1a", 0.9777, 0.9957, 0.742]], "relaxed_in": "r²SCAN", "starting_structure": "a calculated one from the Materials Project"}, "values": {"host_band_gap_eV": 2.65, "stable_charges": [3, 1, 0], "further_charges_may_be_stable": true, "transition_levels": [{"charges": "+3/+1", "above_valence_band_eV": 1.86, "below_conduction_band_eV": 0.79}, {"charges": "+1/0", "above_valence_band_eV": 2.54, "below_conduction_band_eV": 0.11}], "formation_energy_with_fermi_level_at_valence_band_top_eV": {"+3": -0.14, "+2": 2.1, "+1": 3.59, "0": 6.13}, "formation_energy_with_fermi_level_in_mid_gap_eV": null, "growth_for_these_energies": {"favours_the_defect": "most", "chemical_potentials_from_elements_at_0_K_eV": {"Si": -1.55, "N": -1.08}, "in_equilibrium_with": ["solid Si₃N₄ from the Materials Project", "solid ZrN from our own calculations", "solid ZrO₂ from the Materials Project"]}, "unpaired_electrons": {"+3": 0, "+1": 0, "0": 1}}, "ground_state": {"method": "r²SCAN", "program": "our DFT code", "energy_above_hull_meV_per_atom": 0, "magnetic_order": "none"}, "notes_on_the_results": {"notes": ["Aligned by the mean electrostatic potential, HSE06's valence-band top lies 0.48 eV below r²SCAN's, and its conduction-band bottom 0.22 eV above r²SCAN's, whose gap is 1.96 eV with the supercell's settings. Unless it is said below, a deep level stays put while those edges move, so its depth changes by that edge's shift.", "The level (+3/+1) takes more than one electron at once (negative U), and there the charge +2 lies 0.37 eV higher. No negative state was found to be stable in the gap (though the crossing (0/−1) lies only 0.44 eV inside the conduction band).", "At a charge of 0, with one unpaired electron and 35% of the atoms' spin on two Zr, it has 1 N at 1.84 Å, where N had 4 Zr at 2.15 to 2.21 Å (of which 4 Zr are now 2.45 to 3.43 Å away), and lies 1.2 Å off the site. At a charge of +1, it has 1 N at 1.82 Å, where N had 4 Zr at 2.15 to 2.21 Å (of which 4 Zr are now 2.45 to 3.49 Å away), and lies 1.2 Å off the site. At a charge of +3, it has 2 N at 1.77 to 1.85 Å, where N had 4 Zr at 2.15 to 2.21 Å (of which 4 Zr are now 2.66 to 3.92 Å away), and lies 1.6 Å off the site.", "These numbers aren't settled, and are only for information. With the Fermi level at the valence-band top, the formation energy came out at 9.22 eV at a charge of −1. In mid-gap the formation energy came out at 3.84 eV.", "N₂ and O₂ are taken as no richer than at 1000 K and 1 bar, and all else is at 0 K. With the Fermi level less than 0.05 eV above the valence-band top its energy is below zero, so it would form until it had pushed the Fermi level back.", "Another form of this crystal is 2 meV per atom lower, so this one may be unstable to a distortion that this supercell can't hold."]}, "run_times": {"this_property": ["Our DFT code, r²SCAN single point (40 atoms, 3×3×3 k-mesh): 23 s on 16 vCPUs (Intel Xeon).", "Our DFT code, HSE06 single point with band energies (40 atoms, 3×3×3 k-mesh, bands at 2 k-points): 7.7 min on 32 vCPUs (Intel Xeon).", "Our DFT code, r²SCAN single point with band energies (40 atoms, 48 k-points, bands at 4 k-points): 19 s on 16 vCPUs (Intel Xeon).", "Our DFT code, r²SCAN DFPT Γ-point phonons, permittivity and Born charges with their ground state (40 atoms, 3×3×3 k-mesh, further k-points of its own for the field's response): 8.4 min on 16 vCPUs (Intel Xeon).", "pydefect, finite-size charge corrections, 20 runs: 2 to 3 s each on 4 vCPUs, summing to 46 s.", "Its runs, timed or not, include those on the perfect crystal, and any on an element, but not those behind its hull of competing phases."]}}